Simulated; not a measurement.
{"material": "amorphous SiO₂/largely crystalline HfO₂ with an oxide layer of 75% Pb and 25% Ce", "family": "dipole layers between amorphous silica and largely crystalline hafnia", "design": {"dopant": "Pb", "codopant": "Ce", "share": 25}, "added_cations_1e14_per_cm2": {"Ce": 1.81, "Pb": 5.44}, "method": "Learned potentials made this structure. NEP89 quenched the two films, and PET-MAD relaxed them, and then, with every mass set to 25 u, melted the middle of the stack at 5000 K, held it at 3200 K for 4.5 ps, cooled it to 1400 K in 9 ps and then to 100 K, and relaxed it. r²SCAN at 500 eV (PAW, Γ point, dipole correction) then relaxed it for up to 12 steps, towards 0.12 eV/Å. Atoms tagged 0 stayed where the potentials put them, and those tagged 2 moved as one body. The undoped stacks' and crystalline oxides' values were calculated beforehand in the DFT code, with the same PAW files. A threshold shift is the vacuum step of a blank, which is the same stack with a layer of HfO₂, less this stack's.", "check_against_measurements": "This method missed its check: for six elements, differences between mean shifts were 0.32 V off, where 0.25 was allowed and predicting no change gives 0.44. That supports a large change's direction, and not its size. The other quantities are unchecked. No measured shift was compared for Ce. No measured shift was compared for Pb.", "limits": "There is no silicon channel, gate metal or fixed charge, and the layer was put at the interface by hand. The potentials have no explicit long-range electrostatics. PET-MAD's energies favour large dipoles more than r²SCAN's do, so it probably exaggerates differences between layers. The slab's free faces can set its gap. The melt's height is fixed by an assumed volume for each oxide, which the added thickness mostly repeats.", "note": "This is one small glass. Its step scatters from glass to glass by 0.6 to 1.2 V, depending on the layer, so only the mean of many is a prediction. A state's shares are as the DFT code divides it among the atoms, and another division would give other shares.", "zero_of_the_shifts": "The blank only adds HfO₂ to HfO₂, which should shift nothing, yet its vacuum step lies 0.26 ± 0.05 V from that of the stack with no layer, for an unknown cause. So the zero of these shifts is unsure by about that much, and those from the blank were mostly more negative than the measured ones.", "threshold_shift_of_all_cells_V": {"mean": -0.707, "standard_error": 0.065, "cells": 122, "mean_from_the_stack_with_no_layer": -0.448}, "r2SCAN": {"vacuum_step_hafnia_less_silica_eV": -1.244, "slab_gap_eV": 0.888, "highest_filled_state_shares": {"Si": 0.0, "O": 0.67, "Hf": 0.04, "Pb": 0.27, "Ce": 0.01}, "lowest_empty_state_shares": {"Si": 0.0, "O": 0.04, "Hf": 0.0, "Pb": 0.0, "Ce": 0.96}, "threshold_shift_V": -1.158, "largest_force_left_eV_per_angstrom": 0.12, "dopants": {"Ce": {"effective_coordination_number": 5.18, "oxygen_bond_angstrom": 2.266, "share_of_its_oxygens_on_Si": 0.45, "share_of_its_oxygens_on_Hf": 0.64}, "Pb": {"effective_coordination_number": 3.64, "oxygen_bond_angstrom": 2.339, "share_of_its_oxygens_on_Si": 0.45, "share_of_its_oxygens_on_Hf": 0.7}}, "Si_O_Si_bridges": 41, "oxygens_on_one_Si": 14, "O_O_bonds": 0}, "structure_from_the_learned_potentials": {"cell_angstrom": [10.5, 10.5, 30.0], "elements": "Si O O O O O Si Si Si O O Si O O O O Si O Si O O Si Si O O O Si O O Si O O Si Si O Si O Si O O Si Si Si O O O O O Si O O O O O O O O O Si O O O Si O Si O Si O O O Si O Hf Hf Hf O O O O O O O O O O O O Hf Hf Hf O O Hf Hf Hf O Hf Hf O Hf Hf O O O O O Hf O O O Hf Hf O Hf O O O Hf O Hf O O O O O O O O Hf O O O O O O Hf Hf Hf O Hf O O O O Pb O Ce O Pb Pb O Ce O O Pb O O Pb O Pb O O", "tags": "111000101110100101011000000101000111100011001001010100101011011010010101222211222112211111121122212121211122111121112212211112222212212122211122111111111111111111", "positions_angstrom": [[9.855, 4.733, 11.6], [9.268, 5.162, 10.111], [5.042, 9.442, 10.218], [1.648, 9.165, 5.858], [3.771, 7.743, 5.48], [7.476, 1.032, 6.121], [10.22, 5.834, 14.311], [8.667, 5.42, 8.535], [5.987, 6.332, 15.237], [2.256, 1.86, 11.114], [6.329, 3.715, 11.0], [5.131, 8.196, 6.267], [7.832, 2.109, 14.772], [7.151, 5.95, 8.415], [3.136, 3.356, 7.424], [7.192, 8.733, 12.318], [9.757, 3.975, 6.512], [8.733, 3.822, 12.353], [4.71, 3.02, 7.396], [3.775, 3.745, 11.25], [1.921, 4.244, 9.617], [0.182, 9.459, 6.474], [2.316, 7.725, 6.177], [6.136, 0.165, 8.144], [9.752, 8.157, 6.137], [8.655, 4.036, 7.701], [6.038, 0.501, 6.584], [2.553, 9.764, 11.436], [9.465, 2.635, 5.707], [2.18, 3.46, 11.024], [4.958, 1.707, 6.458], [1.26, 6.576, 5.758], [10.224, 6.617, 6.322], [3.844, 8.823, 11.093], [9.422, 7.098, 14.874], [5.034, 2.93, 10.545], [5.666, 3.049, 13.695], [5.891, 5.716, 7.426], [1.317, 1.88, 8.725], [0.708, 3.971, 7.229], [5.92, 0.232, 9.815], [6.023, 7.755, 12.853], [0.189, 0.71, 8.884], [9.818, 6.382, 7.894], [6.32, 0.541, 13.199], [0.458, 9.828, 8.05], [9.933, 0.17, 5.759], [5.084, 1.317, 10.745], [9.016, 1.282, 6.475], [0.796, 3.901, 11.782], [6.062, 6.858, 6.252], [0.251, 0.32, 10.463], [9.345, 1.273, 8.095], [4.539, 5.926, 8.317], [3.422, 7.564, 10.15], [2.402, 7.455, 7.787], [8.871, 0.166, 12.962], [9.585, 5.311, 5.584], [1.488, 0.517, 11.544], [6.275, 6.266, 12.311], [4.741, 8.423, 7.838], [4.513, 8.303, 12.482], [6.3, 1.708, 14.334], [5.104, 2.772, 8.94], [7.456, 10.335, 12.252], [5.697, 9.625, 5.761], [1.774, 3.389, 8.294], [2.321, 2.921, 15.939], [5.662, 4.224, 6.826], [6.114, 7.771, 14.489], [3.788, 7.325, 8.594], [7.342, 0.194, 10.646], [4.373, 4.518, 24.08], [7.874, 9.77, 24.098], [6.123, 1.853, 22.983], [7.873, 0.738, 22.705], [2.669, 7.283, 20.878], [2.42, 9.826, 20.508], [6.125, 8.476, 24.467], [4.374, 3.264, 22.495], [7.877, 8.519, 22.512], [5.47, 1.248, 15.659], [4.457, 5.825, 14.976], [6.121, 5.665, 24.512], [6.12, 0.419, 24.519], [4.695, 10.467, 19.742], [1.038, 9.98, 18.377], [2.717, 5.964, 19.234], [4.167, 8.699, 20.485], [5.954, 6.763, 18.744], [5.998, 2.201, 20.849], [4.373, 0.737, 22.698], [9.909, 5.961, 19.141], [0.891, 3.256, 20.365], [4.373, 9.772, 24.095], [0.873, 0.738, 22.698], [0.873, 4.519, 24.085], [0.9, 4.296, 16.589], [4.376, 8.517, 22.511], [6.84, 4.412, 12.758], [7.872, 4.517, 24.083], [0.999, 7.216, 18.912], [2.623, 0.422, 24.516], [10.104, 2.589, 16.675], [9.379, 9.709, 19.717], [4.083, 7.592, 18.757], [2.625, 7.107, 22.992], [9.62, 3.226, 24.458], [9.753, 2.018, 20.87], [6.68, 8.882, 18.727], [4.342, 3.287, 20.348], [0.707, 8.826, 20.131], [9.626, 8.478, 24.468], [7.969, 8.423, 20.32], [9.874, 4.638, 20.554], [2.652, 4.517, 20.598], [7.874, 5.993, 22.7], [9.622, 1.856, 22.987], [6.197, 6.456, 16.836], [9.625, 7.109, 22.993], [2.625, 5.666, 24.513], [7.048, 5.219, 14.719], [7.945, 6.628, 19.22], [9.709, 7.414, 20.836], [2.68, 2.008, 20.81], [2.624, 3.226, 24.45], [0.869, 3.265, 22.501], [9.624, 0.421, 24.52], [2.623, 1.855, 22.981], [7.873, 3.266, 22.498], [6.003, 7.563, 20.829], [9.623, 5.666, 24.513], [0.875, 5.99, 22.699], [4.89, 5.083, 19.313], [0.874, 8.516, 22.511], [10.019, 0.789, 17.776], [0.873, 9.772, 24.094], [6.124, 7.108, 22.991], [6.122, 3.224, 24.452], [2.681, 0.727, 19.016], [9.659, 5.335, 17.261], [4.144, 2.338, 18.598], [4.375, 5.991, 22.694], [2.623, 8.478, 24.465], [8.035, 3.975, 16.522], [1.237, 5.775, 15.007], [5.92, 0.436, 18.059], [9.87, 4.289, 14.832], [4.318, 3.864, 16.505], [3.174, 0.783, 15.336], [3.661, 0.064, 17.342], [9.917, 1.869, 14.318], [10.148, 5.967, 12.652], [10.133, 0.159, 15.797], [2.863, 7.18, 15.702], [2.759, 5.504, 17.165], [0.98, 0.771, 13.06], [7.985, 3.169, 20.176], [7.981, 1.068, 18.036], [10.227, 9.002, 14.024], [1.076, 4.587, 18.682], [0.996, 1.928, 18.774]]}, "structure_after_r2SCAN": {"cell_angstrom": [10.5, 10.5, 30.0], "elements": "Si O O O O O Si Si Si O O Si O O O O Si O Si O O Si Si O O O Si O O Si O O Si Si O Si O Si O O Si Si Si O O O O O Si O O O O O O O O O Si O O O Si O Si O Si O O O Si O Hf Hf Hf O O O O O O O O O O O O Hf Hf Hf O O Hf Hf Hf O Hf Hf O Hf Hf O O O O O Hf O O O Hf Hf O Hf O O O Hf O Hf O O O O O O O O Hf O O O O O O Hf Hf Hf O Hf O O O O Pb O Ce O Pb Pb O Ce O O Pb O O Pb O Pb O O", "tags": "111000101110100101011000000101000111100011001001010100101011011010010101222211222112211111121122212121211122111121112212211112222212212122211122111111111111111111", "positions_angstrom": [[9.893, 4.688, 11.548], [9.29, 5.136, 10.081], [5.073, 9.436, 10.204], [1.648, 9.165, 5.858], [3.771, 7.743, 5.48], [7.476, 1.032, 6.121], [10.179, 5.795, 14.223], [8.667, 5.42, 8.535], [6.023, 6.251, 15.069], [2.295, 1.843, 11.111], [6.394, 3.705, 10.882], [5.131, 8.196, 6.267], [7.838, 2.048, 14.604], [7.151, 5.95, 8.415], [3.136, 3.356, 7.424], [7.26, 8.629, 12.167], [9.757, 3.975, 6.512], [8.79, 3.733, 12.267], [4.71, 3.02, 7.396], [3.822, 3.724, 11.266], [1.966, 4.233, 9.619], [0.182, 9.459, 6.474], [2.316, 7.725, 6.177], [6.136, 0.165, 8.144], [9.752, 8.157, 6.137], [8.655, 4.036, 7.701], [6.038, 0.501, 6.584], [2.596, 9.75, 11.425], [9.465, 2.635, 5.707], [2.231, 3.446, 11.022], [4.958, 1.707, 6.458], [1.26, 6.576, 5.758], [10.224, 6.617, 6.322], [3.884, 8.81, 11.078], [9.357, 7.043, 14.783], [5.071, 2.916, 10.533], [5.691, 2.952, 13.488], [5.891, 5.716, 7.426], [1.317, 1.88, 8.725], [0.708, 3.971, 7.229], [5.954, 0.222, 9.8], [6.082, 7.689, 12.745], [0.189, 0.71, 8.884], [9.818, 6.382, 7.894], [6.369, 0.401, 13.092], [0.458, 9.828, 8.05], [9.933, 0.17, 5.759], [5.143, 1.308, 10.748], [9.016, 1.282, 6.475], [0.848, 3.89, 11.771], [6.062, 6.858, 6.252], [0.277, 0.311, 10.458], [9.345, 1.273, 8.095], [4.539, 5.926, 8.317], [3.43, 7.56, 10.148], [2.402, 7.455, 7.787], [8.928, 0.059, 12.891], [9.585, 5.311, 5.584], [1.528, 0.493, 11.518], [6.305, 6.2, 12.199], [4.741, 8.423, 7.838], [4.566, 8.264, 12.449], [6.324, 1.625, 14.151], [5.104, 2.772, 8.94], [7.53, 10.228, 12.156], [5.697, 9.625, 5.761], [1.774, 3.389, 8.294], [2.252, 2.838, 15.66], [5.662, 4.224, 6.826], [6.22, 7.709, 14.379], [3.788, 7.325, 8.594], [7.404, 0.158, 10.575], [4.381, 4.541, 23.816], [7.882, 9.793, 23.835], [6.131, 1.876, 22.72], [7.881, 0.761, 22.442], [2.648, 7.316, 20.603], [2.446, 9.834, 20.281], [6.133, 8.499, 24.204], [4.382, 3.288, 22.232], [7.885, 8.543, 22.249], [5.488, 1.181, 15.473], [4.501, 5.776, 14.726], [6.129, 5.688, 24.249], [6.128, 0.442, 24.256], [4.705, 10.47, 19.475], [1.095, 9.939, 18.15], [2.728, 5.949, 18.989], [4.18, 8.706, 20.229], [5.966, 6.708, 18.555], [6.016, 2.221, 20.585], [4.381, 0.76, 22.434], [9.908, 5.955, 18.913], [0.899, 3.251, 20.114], [4.381, 9.795, 23.831], [0.881, 0.762, 22.435], [0.881, 4.542, 23.822], [0.907, 4.229, 16.403], [4.384, 8.54, 22.248], [6.903, 4.355, 12.642], [7.88, 4.541, 23.82], [1.015, 7.183, 18.639], [2.631, 0.445, 24.252], [10.062, 2.498, 16.49], [9.419, 9.696, 19.386], [4.114, 7.568, 18.511], [2.633, 7.131, 22.729], [9.628, 3.249, 24.195], [9.746, 2.011, 20.58], [6.699, 8.885, 18.466], [4.347, 3.281, 20.101], [0.772, 8.782, 19.884], [9.634, 8.501, 24.205], [7.99, 8.441, 20.052], [9.9, 4.653, 20.331], [2.658, 4.527, 20.362], [7.882, 6.016, 22.436], [9.63, 1.879, 22.724], [6.188, 6.332, 16.666], [9.633, 7.132, 22.73], [2.633, 5.69, 24.25], [7.085, 5.126, 14.585], [7.963, 6.649, 18.988], [9.73, 7.446, 20.577], [2.689, 2.015, 20.548], [2.632, 3.249, 24.187], [0.877, 3.289, 22.238], [9.632, 0.444, 24.256], [2.631, 1.878, 22.718], [7.881, 3.289, 22.235], [6.024, 7.58, 20.574], [9.631, 5.689, 24.25], [0.883, 6.014, 22.436], [4.912, 5.051, 19.112], [0.882, 8.54, 22.248], [10.01, 0.692, 17.664], [0.881, 9.796, 23.831], [6.132, 7.132, 22.728], [6.13, 3.247, 24.189], [2.701, 0.717, 18.776], [9.619, 5.225, 17.086], [4.122, 2.347, 18.328], [4.383, 6.014, 22.431], [2.631, 8.502, 24.202], [7.998, 3.864, 16.403], [1.209, 5.763, 14.879], [5.917, 0.362, 17.756], [9.882, 4.231, 14.699], [4.286, 3.768, 16.248], [3.185, 0.707, 15.068], [3.662, 0.02, 17.097], [9.939, 1.808, 14.257], [10.116, 5.949, 12.57], [10.096, 0.07, 15.68], [2.917, 7.13, 15.466], [2.8, 5.433, 16.936], [1.017, 0.708, 13.036], [7.98, 3.182, 19.92], [7.954, 1.067, 17.87], [10.262, 8.907, 13.959], [1.092, 4.568, 18.45], [1.006, 1.905, 18.522]]}, "run_times": ["melt and quench of 2 cells with the learned potential PET-MAD, 64 runs (162 atoms): 2,190 to 7,304 s each on 4 vCPUs (AMD EPYC, Intel Xeon).", "r²SCAN relaxation, 128 runs (162 atoms): 320 to 14,587 s each on 16 vCPUs (AMD EPYC, Intel Xeon).", "HSE06 single point, 3 runs (162 atoms): 591 to 923 s each on 16 vCPUs (AMD EPYC)."]}